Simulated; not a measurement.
{"formula": "CdRhPuO6", "space_group": "P-31c", "property": "magnetic ground state among collinear orders", "method": {"name": "r²SCAN+U (U = 1 eV on Pu)", "program": "dft", "known_error": "Our tests don't give its error for the magnetic order of a compound of Np or Pu, and it can choose the wrong order, or give one to a crystal that really has none."}, "notes": ["The moments are spins alone, and a site's is that within a sphere whose radius is about 0.4 of its atom's shortest bond.", "The values with spin–orbit coupling rest on a further run, with no atom moved and the spins started along c. All the others leave it out. A small change in an actinide's spin doesn't show that the coupling matters little.", "The moments on plutonium are the spins alone, without the orbital moment, which opposes the spin and is usually as large or larger. The real moments on plutonium, and their order, may be quite different, or they may vanish."], "caution": "Some of these results are doubtful; see the notes after them.", "values": {"magnetic_order": "antiferromagnetic", "kind_of_order_is_decided_in_this_method": true, "net_moment_μB_per_formula_unit": 0.0, "site_moments_μB": {"Rh": [0.13, -0.13], "Pu": [1.56, -1.56], "O": [0.11, -0.11]}, "with_spin_orbit": {"sizes_of_spin_moments_μB": {"Pu": 1.34}}, "without_it_on_the_same_k_points": {"sizes_of_spin_moments_μB": {"Pu": 1.56}}, "list_of_orders": [{"order": "the ground state's order (spins opposed in none of the Pu–Pu pairs at 5.19 Å and all at 5.82 Å)", "energy_meV_per_magnetic_atom": -1.4}, {"order": "spins opposed in none of the Pu–Pu pairs at 5.19 Å and half at 5.82 Å", "energy_meV_per_magnetic_atom": -0.7}, {"order": "parallel spins", "energy_meV_per_magnetic_atom": 0}, {"order": "spins opposed in 2/3 of the Pu–Pu pairs at 5.19 Å and 2/3 at 5.82 Å", "energy_meV_per_magnetic_atom": 2.7}]}, "structure": {"cell": {"a": 5.194, "c": 9.965}, "sites": [["Cd", "2b", 0, 0, 0], ["Rh", "2c", "1/3", "2/3", 0.25], ["Pu", "2d", "2/3", "1/3", 0.25], ["O", "12i", 0.0034, 0.3528, 0.138]], "relaxed_in": "r²SCAN+U (U = 1 eV on Pu)", "starting_structure": "a calculated one from the Alexandria database"}, "ground_state": {"method": "r²SCAN+U", "program": "dft", "energy_above_hull_meV_per_atom": 125}, "notes_on_the_results": {"notes": ["By their coarse meshes of k-points, the list's energies can be several meV off.", "Spins are parallel out to 5.19 Å, and opposed in all of the Pu–Pu pairs at 5.82 Å and in all at 7.80 Å. The spins form alternating (001) layers, 5.0 Å apart.", "This is the lowest state found from seven collinear starts. The list's distances and energies, per Pu, are from rougher runs with fewer k-points, on the structure relaxed from parallel spins. With the full k-points, and relaxed only where that promised a gain, this state lies 1.4 meV per Pu below parallel spins. Relaxing this order promised next to no gain, so its structure is the one to which the parallel start relaxed. The list leaves out further states, from +2.8 up.", "The electrons with a U may settle in several states, and this is the lowest that a search found in this cell."]}}